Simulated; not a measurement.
{"formula": "TlSrUBr6", "space_group": "P-31c", "property": "band gap", "method": {"name": "HSE06, without phonons or spin–orbit coupling", "program": "dft", "known_error": "We have no test on such magnets, and in our tests on four magnetic dioxides of actinides HSE06 missed the measured gap by 0.3 eV on average."}, "notes": ["Spin–orbit coupling, which is left out, may narrow this gap.", "In our tests on 202 insulators with thallium, it took 0.15 eV off the gap in the median, and up to 1.0.", "The remaining notes are on the crystal's structure and ground state.", "The ground state's moments on uranium are the spins alone, without the orbital moments that spin–orbit coupling brings. The real moments on uranium, and their order, may be quite different, or they may vanish.", "r²SCAN+U can choose the wrong magnetic order, or give one to a crystal that really has none."], "caution": "The crystal's structure or ground state is in some doubt; see the notes after the results.", "structure": {"cell": {"a": 7.793, "c": 13.813}, "sites": [["Tl", "2b", 0, 0, 0], ["Sr", "2c", "1/3", "2/3", 0.25], ["U", "2d", "2/3", "1/3", 0.25], ["Br", "12i", 0.012, 0.3693, 0.6298]], "relaxed_in": "r²SCAN+U (U = 1 eV on uranium)", "starting_structure": "a calculated one from the Alexandria database"}, "values": {"band_gap_eV": 3.02, "gap_type": "direct", "valence_top_at": "M", "conduction_bottom_at": "M", "least_direct_gap_eV": 3.02, "band_gap_with_spin_orbit_eV": null, "sizes_of_the_largest_moments_within_atomic_spheres_μB": {"U": 2.79}}, "ground_state": {"method": "r²SCAN+U", "program": "dft", "energy_above_hull_meV_per_atom": 38, "band_gap_eV": 2.42, "band_gap_with_spin_orbit_eV": 1.89, "magnetic_order": "ferromagnetic", "kind_of_order_is_decided_in_this_method": false}, "notes_on_the_results": {"notes": ["Both edges belong to the majority spin.", "HSE06 with spin–orbit coupling isn't set up here for magnets. The change that the coupling makes in r²SCAN+U would leave a gap of 2.49 eV, but what it does to this partly filled shell there needn't hold in HSE06.", "The remaining notes are on the crystal's structure and ground state.", "The magnetic order is undecided, since the lowest states are too close to rank with confidence. The spins lie 7.8 Å or more apart and hardly couple, so they would be paramagnetic at all but the lowest temperatures.", "The gap depends on the order: in r²SCAN+U and on the same k-points, another state, with opposed spins and no net moment, has a gap that is 0.08 eV wider."]}, "run_times": {"this_property": ["HSE06 single point with band energies (18 atoms, 12 k-points, bands at 3 k-points, spin-polarised): 5.3 min on 16 vCPUs (Intel Xeon).", "HSE06 single point with band energies (18 atoms, 12 k-points, bands at 3 k-points, spin-polarised): 6.8 min on 32 vCPUs (Intel Xeon).", "PBEsol+U single point, 5 runs (18 atoms, 2×2×2 k-mesh, spin-polarised): 27 s to 8.9 min each on 4 vCPUs (Intel Xeon), summing to 22 min.", "PBEsol+U search for the lowest filling of the orbitals (18 atoms, 2×2×2 k-mesh, spin-polarised, light settings): 16 min on 4 vCPUs (Intel Xeon).", "Together these used 7.5 vCPU-hours."]}}